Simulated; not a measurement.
{"formula": "TbAuSn", "space_group": "P6_3mc", "property": "Bader charges", "method": {"name": "r²SCAN, with Bader's analysis of the density", "program": "our DFT code", "known_error": "In our tests on ten compounds of lanthanides with 4f in the core, our DFT code's charge on the lanthanide was 0.03 to 0.08 e higher than VASP's, and no other element's differed by more."}, "notes": ["A Bader charge is not an oxidation state: in a salt it's usually smaller, and in an alloy it also counts how the atoms share the space.", "Our own script averages the atoms' charges, and gives any maximum of the density on a bond between two like atoms of a non-metal or metalloid to those atoms.", "Electrons between the atoms, as in an electride, count as an atom's unless the density has a maximum there.", "The values leave out spin–orbit coupling.", "The remaining notes are on the crystal's structure and ground state.", "A real form can lie above another if it is made at high pressure or temperature. DFT can also misrank two forms, as r²SCAN puts rutile above anatase, and hcp Co above bcc.", "Tb is calculated as trivalent, with its 4f electrons held in the core, so their moment and levels are left out. Its PAW file is pslibrary's, regenerated with an added f projector that was set by agreement with VASP.", "The ground state's values with spin–orbit coupling are our DFT code's without it, plus the changes that VASP finds in r²SCAN, since our DFT code can't add it with our PAW files that hold 4f electrons in the core."], "structure": {"cell": {"a": 4.673, "c": 7.479}, "sites": [["Tb", "2a", 0, 0, 0], ["Au", "2b", "1/3", "2/3", 0.1701], ["Sn", "2b", "1/3", "2/3", 0.7741]], "relaxed_in": "r²SCAN", "starting_structure": "a calculated one from the Materials Project"}, "values": {"mean_charges_e": {"Tb": 1.6, "Au": -1.33, "Sn": -0.27}, "mean_basin_volumes_Å3": {"Tb": 17.9, "Au": 27.4, "Sn": 25.4}}, "ground_state": {"method": "r²SCAN", "program": "our DFT code", "energy_above_hull_meV_per_atom": 52, "magnetic_order_without_4f_moments": "none"}, "notes_on_the_results": {"notes": ["The remaining notes are on the crystal's structure and ground state.", "The crystal lies 52 meV per atom above another structure of this formula, one built by analogy with a form of GdAuSn, in space group F-43m."]}, "run_times": {"this_property": ["Our DFT code, r²SCAN single point with Bader charges (6 atoms, 847 k-points): 19 s on 4 vCPUs (AMD EPYC)."]}}